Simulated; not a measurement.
{"formula": "C12H8O3", "space_group": "P-1", "property": "electric field gradients and quadrupole couplings", "method": {"name": "r²SCAN+rVV10", "program": "dft", "known_error": "In our tests on 74 crystals, 83 quadrupole couplings of various elements lay typically 10% from the measured ones, and within 25% four times in five, though small ones can be far off."}, "notes": ["The gradients are for atoms at rest. Vzz is the tensor's principal value of largest size. A coupling is the size of eQVzz/h, for the isotope's tabulated quadrupole moment Q (Stone, IAEA, INDC(NDS)-0833, 2021). A site's number counts its element's sites in the structure's order.", "Our tests had no ²H. Where water or a CH₃, NH₃ or NH₄ group turns, a measured coupling is an average, and can be far smaller.", "The remaining notes are on the crystal's structure and ground state.", "In a crystal of molecules, the gap in r²SCAN+rVV10 was typically 35 to 45% narrower than by G₀W₀ in our tests."], "values": {"sites": {"C1": {"Vzz_1e21_V_per_m2": -0.6, "asymmetry": 0.67}, "C2": {"Vzz_1e21_V_per_m2": 2.26, "asymmetry": 0.26}, "C3": {"Vzz_1e21_V_per_m2": -3.56, "asymmetry": 0.14}, "C4": {"Vzz_1e21_V_per_m2": -3.72, "asymmetry": 0.73}, "C5": {"Vzz_1e21_V_per_m2": 1.96, "asymmetry": 0.58}, "C6": {"Vzz_1e21_V_per_m2": 2.81, "asymmetry": 0.09}, "C7": {"Vzz_1e21_V_per_m2": -3.97, "asymmetry": 0.11}, "C8": {"Vzz_1e21_V_per_m2": 2.56, "asymmetry": 0.24}, "C9": {"Vzz_1e21_V_per_m2": -4.04, "asymmetry": 0.1}, "C10": {"Vzz_1e21_V_per_m2": 2.64, "asymmetry": 0.08}, "C11": {"Vzz_1e21_V_per_m2": 1.18, "asymmetry": 0.72}, "C12": {"Vzz_1e21_V_per_m2": 1.09, "asymmetry": 0.71}, "H1": {"Vzz_1e21_V_per_m2": 2.95, "asymmetry": 0.06, "isotope": "2H", "quadrupole_coupling_size_MHz": 0.204, "highest_NQR_line_MHz": 0.156}, "H2": {"Vzz_1e21_V_per_m2": 2.83, "asymmetry": 0.06, "isotope": "2H", "quadrupole_coupling_size_MHz": 0.195, "highest_NQR_line_MHz": 0.15}, "H3": {"Vzz_1e21_V_per_m2": 2.63, "asymmetry": 0.03, "isotope": "2H", "quadrupole_coupling_size_MHz": 0.182, "highest_NQR_line_MHz": 0.138}, "H4": {"Vzz_1e21_V_per_m2": 2.93, "asymmetry": 0.05, "isotope": "2H", "quadrupole_coupling_size_MHz": 0.202, "highest_NQR_line_MHz": 0.154}, "H5": {"Vzz_1e21_V_per_m2": 2.78, "asymmetry": 0.02, "isotope": "2H", "quadrupole_coupling_size_MHz": 0.192, "highest_NQR_line_MHz": 0.145}, "H6": {"Vzz_1e21_V_per_m2": 2.89, "asymmetry": 0.07, "isotope": "2H", "quadrupole_coupling_size_MHz": 0.2, "highest_NQR_line_MHz": 0.153}, "H7": {"Vzz_1e21_V_per_m2": 2.74, "asymmetry": 0.05, "isotope": "2H", "quadrupole_coupling_size_MHz": 0.189, "highest_NQR_line_MHz": 0.144}, "H8": {"Vzz_1e21_V_per_m2": 2.87, "asymmetry": 0.09, "isotope": "2H", "quadrupole_coupling_size_MHz": 0.198, "highest_NQR_line_MHz": 0.153}, "O1": {"Vzz_1e21_V_per_m2": 14.8, "asymmetry": 0.04, "Vzz_axis": "at 26° to its shortest bond (to C)", "isotope": "17O", "quadrupole_coupling_size_MHz": 9.14, "highest_NQR_line_MHz": 2.74}, "O2": {"Vzz_1e21_V_per_m2": -13.1, "asymmetry": 0.32, "Vzz_axis": "at 88° to its shortest bond (to C)", "isotope": "17O", "quadrupole_coupling_size_MHz": 8.09, "highest_NQR_line_MHz": 2.38}, "O3": {"Vzz_1e21_V_per_m2": 14.6, "asymmetry": 0.38, "Vzz_axis": "at 36° to its shortest bond (to C)", "isotope": "17O", "quadrupole_coupling_size_MHz": 9.03, "highest_NQR_line_MHz": 2.64}}}, "structure": {"cell": {"a": 7.087, "b": 7.212, "c": 9.154, "alpha": 70.27, "beta": 81.67, "gamma": 75.22}, "sites": [["C", "2i", 0.0177, 0.1769, 0.0711], ["C", "2i", 0.0401, 0.5321, 0.6886], ["C", "2i", 0.0499, 0.9455, 0.7842], ["C", "2i", 0.0709, 0.3899, 0.8329], ["C", "2i", 0.0794, 0.6823, 0.0631], ["C", "2i", 0.1532, 0.3945, 0.3519], ["C", "2i", 0.2146, 0.1757, 0.0395], ["C", "2i", 0.2722, 0.6071, 0.1056], ["C", "2i", 0.2888, 0.9446, 0.2844], ["C", "2i", 0.3066, 0.4629, 0.2503], ["C", "2i", 0.3565, 0.0594, 0.1456], ["C", "2i", 0.4113, 0.8155, 0.4147], ["H", "2i", 0.159, 0.5858, 0.6112], ["H", "2i", 0.1832, 0.2801, 0.4637], ["H", "2i", 0.3566, 0.859, 0.5193], ["H", "2i", 0.3918, 0.6572, 0.027], ["H", "2i", 0.405, 0.6576, 0.4397], ["H", "2i", 0.4561, 0.3989, 0.2832], ["H", "2i", 0.4381, 0.1691, 0.6162], ["H", "2i", 0.5098, 0.0618, 0.1259], ["O", "2i", 0.097, 0.9404, 0.3178], ["O", "2i", 0.2166, 0.9629, 0.7387], ["O", "2i", 0.2508, 0.3025, 0.8961]], "relaxed_in": "r²SCAN+rVV10", "starting_structure": "a measured one from the Crystallography Open Database"}, "ground_state": {"method": "r²SCAN+rVV10", "program": "dft", "energy_above_hull_meV_per_atom": 227, "magnetic_order": "none"}, "notes_on_the_results": {"notes": ["By Löwdin's projections, O1's p orbital along the axis of Vzz holds 1.27 electrons, and the two across it 1.69 each on average; O2's p orbital along the axis of Vzz holds 1.80 electrons, and the two across it 1.49 each on average; O3's p orbital along the axis of Vzz holds 1.27 electrons, and the two across it 1.68 each on average. These counts move charge from anions to cations, so they compare only between sites with like neighbours, and to about 0.03 electron. In our tests such counts followed large changes of a gradient, but not always those of about 10%."]}, "run_times": {"this_property": ["r²SCAN+rVV10 single point with electric field gradients (46 atoms, 100 k-points): 22 s on 16 vCPUs (Intel Xeon).", "r²SCAN+rVV10 single point (46 atoms, 100 k-points): 43 s on 16 vCPUs (Intel Xeon).", "Together these used 17 vCPU-minutes."]}}